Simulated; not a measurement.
{"formula": "RuZn3", "space_group": "I4/mmm", "property": "electric field gradients and quadrupole couplings", "method": {"name": "r²SCAN", "program": "dft", "known_error": "In our tests on 74 crystals, none a known magnet or with a U, 83 quadrupole couplings lay typically 10% from the measured ones, but small ones can be far off, and in four salts with nearly degenerate d orbitals Fe's Mössbauer splittings were mostly 1.6 to 3 times too large."}, "notes": ["The gradients are for atoms at rest. Vzz is the tensor's principal value of largest size. A coupling is the size of eQVzz/h, for the isotope's tabulated quadrupole moment Q (Stone, IAEA, INDC(NDS)-0833, 2021). A site's number counts its element's sites in the structure's order.", "The gradients are those of the magnetic state, whose order, uneven filling of the orbitals or slight distortion can give a site a gradient or an asymmetry that the structure's symmetry forbids. Where it makes a site's atoms differ, the largest is given. An NQR line leaves out the hyperfine field of that order, which would split it.", "The remaining notes are on the crystal's structure and ground state.", "A crystal with this formula and space group has been made, but this one began from another, predicted structure, and needn't have the same arrangement of atoms.", "r²SCAN can give a metal moments that are too large, or that the real one lacks, and can choose the wrong order."], "caution": "Some of these results are doubtful; see the notes after them.", "structure": {"cell": {"a": 3.66, "c": 8.089}, "sites": [["Ru", "2a", 0, 0, 0], ["Zn", "2b", 0, 0, 0.5], ["Zn", "4d", 0, 0.5, 0.25]], "relaxed_in": "r²SCAN", "starting_structure": "a calculated one from the Alexandria database"}, "values": {"sites": {"Ru": {"Vzz_1e21_V_per_m2": -9.23, "asymmetry": 0.0, "isotope": "101Ru", "quadrupole_coupling_size_MHz": 103, "highest_NQR_line_MHz": 30.8}, "Zn1": {"Vzz_1e21_V_per_m2": 6.47, "asymmetry": 0.0, "Vzz_axis": "along c", "isotope": "67Zn", "quadrupole_coupling_size_MHz": 19.1, "highest_NQR_line_MHz": 5.73}, "Zn2": {"Vzz_1e21_V_per_m2": -3.77, "asymmetry": 0.0, "Vzz_axis": "along c", "isotope": "67Zn", "quadrupole_coupling_size_MHz": 11.1, "highest_NQR_line_MHz": 3.33}}}, "ground_state": {"method": "r²SCAN", "program": "dft", "energy_above_hull_meV_per_atom": 61, "magnetic_order": "ferromagnetic"}, "notes_on_the_results": {"notes": ["At Ru, a coarser mesh of k-points may change the gradient by up to a quarter, or by 0.04 × 10²¹ V/m² where it is small.", "The remaining notes are on the crystal's structure and ground state.", "The crystal lies 61 meV per atom above another structure of this formula, a measured one (COD 7007706) in space group I4/mmm too but with its atoms arranged differently.", "The ground state leaves out spin–orbit coupling, which is strong on Ru, and can change or remove the moments, and with them the order and any gap."]}, "run_times": {"this_property": ["r²SCAN single point with electric field gradients, 2 runs (4 atoms, spin-polarised): 20 s (7,776 k-points) and 60 s (21,296 k-points) on 16 vCPUs (AMD EPYC)."]}}